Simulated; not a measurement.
{"material": "amorphous SiO₂/largely crystalline HfO₂ with an oxide layer of 75% Ti and 25% Bi", "family": "dipole layers between amorphous silica and largely crystalline hafnia", "design": {"dopant": "Ti", "codopant": "Bi", "share": 25}, "added_cations_1e14_per_cm2": {"Bi": 1.81, "Ti": 5.44}, "method": "Learned potentials made this structure. NEP89 quenched the two films, and PET-MAD relaxed them, and then, with every mass set to 25 u, melted the middle of the stack at 5000 K, held it at 3200 K for 4.5 ps, cooled it to 1400 K in 9 ps and then to 100 K, and relaxed it. r²SCAN at 500 eV (PAW, Γ point, dipole correction) then relaxed it for up to 12 steps, towards 0.12 eV/Å. Atoms tagged 0 stayed where the potentials put them, and those tagged 2 moved as one body. The undoped stacks' and crystalline oxides' values were calculated beforehand in the DFT code, with the same PAW files. A threshold shift is the vacuum step of a blank, which is the same stack with a layer of HfO₂, less this stack's.", "check_against_measurements": "This method missed its check: for six elements, differences between mean shifts were 0.32 V off, where 0.25 was allowed and predicting no change gives 0.44. That supports a large change's direction, and not its size. The other quantities are unchecked. No measured shift was compared for Bi. Measured with Ti alone, in other stacks: about +0.25 V for 1 nm of its oxide (Maeng et al., Applied Physics Letters 96, 082905, 2010).", "limits": "There is no silicon channel, gate metal or fixed charge, and the layer was put at the interface by hand. The potentials have no explicit long-range electrostatics. PET-MAD's energies favour large dipoles more than r²SCAN's do, so it probably exaggerates differences between layers. The slab's free faces can set its gap. The melt's height is fixed by an assumed volume for each oxide, which the added thickness mostly repeats.", "note": "This is one small glass. Its step scatters from glass to glass by 0.6 to 1.2 V, depending on the layer, so only the mean of many is a prediction. A state's shares are as the DFT code divides it among the atoms, and another division would give other shares.", "zero_of_the_shifts": "The blank only adds HfO₂ to HfO₂, which should shift nothing, yet its vacuum step lies 0.26 ± 0.05 V from that of the stack with no layer, for an unknown cause. So the zero of these shifts is unsure by about that much, and those from the blank were mostly more negative than the measured ones.", "threshold_shift_of_all_cells_V": {"mean": -0.28, "standard_error": 0.057, "cells": 126, "mean_from_the_stack_with_no_layer": -0.018}, "r2SCAN": {"vacuum_step_hafnia_less_silica_eV": -1.6, "slab_gap_eV": 3.57, "highest_filled_state_shares": {"O": 0.95, "Si": 0.0, "Hf": 0.04, "Ti": 0.0, "Bi": 0.0}, "lowest_empty_state_shares": {"O": 0.21, "Si": 0.0, "Hf": 0.04, "Ti": 0.74, "Bi": 0.0}, "threshold_shift_V": 0.455, "largest_force_left_eV_per_angstrom": 0.109, "dopants": {"Bi": {"effective_coordination_number": 3.64, "oxygen_bond_angstrom": 2.215, "share_of_its_oxygens_on_Si": 0.12, "share_of_its_oxygens_on_Hf": 0.62}, "Ti": {"effective_coordination_number": 4.46, "oxygen_bond_angstrom": 1.866, "share_of_its_oxygens_on_Si": 0.3, "share_of_its_oxygens_on_Hf": 0.63}}, "Si_O_Si_bridges": 43, "oxygens_on_one_Si": 10, "O_O_bonds": 0}, "structure_from_the_learned_potentials": {"cell_angstrom": [10.5, 10.5, 29.0], "elements": "O O O O O O O O O Si O O Si Si O Si Si Si O O O O O O O Si O O O O O Si O O O O O O O O O O Si Si Si O Si O O O Si O O O Si Si O O Si Si Si O Si O Si Si O O Si O Si Si O Hf O O Hf Hf Hf O O Hf Hf O O O O Hf O O O O Hf Hf Hf Hf Hf O O O O Hf Hf O O O Hf O Hf O O O Hf Hf O O Hf O O Hf O Hf O O O Hf Hf O O O O O O Hf O O O O O O O O O O Ti O O O O Bi O Ti O Bi O Ti O Ti Ti O O O Ti O O O O", "tags": "01101110110101000101001000100111001000011100110111111101000100000100111121112212122111121122111111222112222212221121222222121221111122122212111111111111111111111111111", "positions_angstrom": [[2.528, 2.356, 7.776], [2.378, 8.786, 11.128], [1.309, 2.143, 10.046], [9.384, 2.866, 5.503], [1.5, 3.296, 12.341], [8.955, 8.273, 17.727], [9.237, 0.045, 10.574], [5.701, 1.542, 8.161], [5.453, 1.592, 10.676], [2.368, 8.759, 9.455], [9.777, 0.232, 5.772], [6.716, 2.473, 14.832], [1.121, 2.605, 8.55], [0.762, 2.073, 11.557], [4.651, 5.591, 5.233], [5.046, 5.304, 8.387], [5.757, 1.38, 6.548], [10.097, 9.53, 9.67], [10.267, 6.33, 7.588], [6.926, 3.042, 19.978], [6.161, 8.542, 7.89], [0.676, 4.146, 8.393], [5.951, 6.068, 11.939], [8.3, 8.687, 6.221], [2.06, 7.514, 8.374], [2.782, 2.344, 6.157], [3.324, 0.813, 11.617], [6.246, 7.569, 5.447], [6.214, 5.723, 7.355], [10.06, 8.004, 10.28], [1.17, 9.85, 9.297], [9.939, 6.467, 10.827], [2.756, 3.814, 5.469], [6.211, 10.37, 6.074], [7.696, 2.204, 9.921], [10.495, 1.789, 7.708], [9.468, 9.701, 8.227], [2.093, 6.323, 6.064], [4.251, 1.66, 5.935], [3.898, 9.123, 9.058], [0.872, 5.759, 11.153], [5.882, 8.451, 10.691], [6.706, 8.83, 6.394], [8.045, 3.649, 6.089], [2.319, 10.128, 12.087], [7.723, 1.024, 12.491], [3.29, 5.213, 6.052], [9.763, 7.758, 14.349], [7.767, 6.192, 14.464], [4.798, 6.632, 9.263], [4.675, 1.55, 12.067], [5.6, 3.972, 9.248], [4.831, 8.004, 13.244], [9.083, 6.396, 12.165], [1.117, 7.121, 7.102], [8.503, 1.4, 11.122], [1.428, 1.684, 5.508], [7.371, 4.934, 5.261], [9.78, 4.975, 8.354], [1.546, 4.936, 12.381], [6.162, 5.963, 5.75], [6.855, 2.518, 6.113], [9.676, 9.382, 6.656], [8.59, 4.231, 7.529], [10.389, 1.69, 6.076], [5.241, 8.21, 9.204], [3.717, 4.89, 7.582], [0.492, 8.458, 6.411], [5.998, 7.7, 12.154], [9.207, 5.484, 9.766], [6.122, 2.408, 9.468], [8.508, 7.185, 13.44], [3.463, 9.298, 23.767], [5.444, 3.539, 15.935], [10.481, 3.044, 19.879], [3.442, 3.013, 19.441], [1.714, 2.897, 23.337], [1.714, 8.146, 23.334], [10.356, 4.5, 18.385], [6.966, 6.857, 23.703], [3.723, 9.562, 16.217], [3.463, 5.482, 22.236], [5.214, 8.145, 23.335], [1.6, 8.448, 18.077], [1.625, 0.438, 18.168], [10.189, 5.707, 16.404], [6.87, 8.231, 19.378], [10.468, 0.232, 22.236], [3.585, 4.25, 16.734], [6.916, 4.819, 16.632], [10.462, 4.048, 23.76], [5.213, 9.612, 21.947], [1.648, 1.903, 19.557], [5.35, 1.612, 19.534], [5.305, 6.964, 19.711], [10.444, 9.651, 18.475], [8.052, 6.464, 16.401], [5.755, 2.829, 17.849], [10.465, 6.858, 23.703], [3.465, 1.608, 23.709], [1.715, 4.362, 21.945], [7.116, 9.586, 17.498], [3.31, 9.766, 18.235], [8.716, 9.616, 21.943], [1.716, 1.635, 21.755], [8.717, 6.887, 21.749], [8.714, 2.895, 23.33], [10.465, 9.3, 23.761], [8.679, 1.794, 19.617], [6.961, 4.046, 23.756], [5.211, 1.633, 21.749], [6.965, 1.606, 23.7], [8.636, 7.203, 19.661], [1.703, 7.077, 19.609], [5.214, 6.884, 21.752], [8.733, 0.334, 18.104], [5.212, 2.896, 23.33], [8.713, 4.365, 21.942], [8.72, 1.636, 21.747], [10.464, 5.481, 22.235], [1.717, 6.884, 21.752], [6.964, 0.23, 22.234], [10.44, 0.5, 20.076], [3.464, 4.049, 23.763], [1.654, 0.935, 15.421], [6.963, 5.482, 22.235], [3.464, 0.231, 22.24], [10.448, 5.787, 20.031], [4.94, 5.08, 14.541], [3.087, 5.416, 12.395], [3.412, 5.801, 20.162], [3.48, 0.513, 19.995], [1.717, 9.61, 21.943], [8.715, 8.148, 23.331], [10.383, 8.303, 19.95], [3.464, 6.857, 23.707], [10.464, 1.607, 23.707], [5.212, 4.363, 21.94], [3.708, 8.179, 19.383], [6.965, 9.298, 23.76], [6.996, 5.721, 20.158], [7.003, 0.55, 20.121], [3.943, 2.084, 15.395], [8.53, 5.708, 18.314], [0.578, 6.575, 15.032], [9.691, 2.427, 11.554], [7.124, 10.302, 15.609], [2.682, 9.714, 13.59], [4.663, 3.116, 12.508], [4.377, 7.382, 15.209], [2.223, 7.12, 15.297], [4.777, 4.907, 12.75], [5.149, 0.672, 13.387], [1.97, 3.057, 15.688], [0.801, 5.289, 13.775], [7.019, 4.281, 18.6], [6.565, 7.793, 16.679], [3.443, 4.614, 18.525], [3.236, 0.31, 14.958], [1.78, 5.545, 18.298], [5.172, 5.422, 18.437], [1.222, 3.048, 17.713], [6.866, 0.864, 14.137], [5.328, 10.497, 18.162], [0.949, 0.55, 12.115], [7.415, 8.226, 12.818], [8.64, 3.272, 18.165]]}, "structure_after_r2SCAN": {"cell_angstrom": [10.5, 10.5, 29.0], "elements": "O O O O O O O O O Si O O Si Si O Si Si Si O O O O O O O Si O O O O O Si O O O O O O O O O O Si Si Si O Si O O O Si O O O Si Si O O Si Si Si O Si O Si Si O O Si O Si Si O Hf O O Hf Hf Hf O O Hf Hf O O O O Hf O O O O Hf Hf Hf Hf Hf O O O O Hf Hf O O O Hf O Hf O O O Hf Hf O O Hf O O Hf O Hf O O O Hf Hf O O O O O O Hf O O O O O O O O O O Ti O O O O Bi O Ti O Bi O Ti O Ti Ti O O O Ti O O O O", "tags": "01101110110101000101001000100111001000011100110111111101000100000100111121112212122111121122111111222112222212221121222222121221111122122212111111111111111111111111111", "positions_angstrom": [[2.528, 2.356, 7.776], [2.389, 8.857, 11.128], [1.331, 2.17, 10.05], [9.384, 2.866, 5.503], [1.506, 3.396, 12.327], [8.981, 8.678, 17.651], [9.262, 0.096, 10.574], [5.701, 1.542, 8.161], [5.506, 1.668, 10.694], [2.358, 8.776, 9.447], [9.777, 0.232, 5.772], [6.717, 2.843, 14.688], [1.121, 2.605, 8.55], [0.779, 2.148, 11.557], [4.651, 5.591, 5.233], [5.046, 5.304, 8.387], [5.757, 1.38, 6.548], [10.1, 9.564, 9.667], [10.267, 6.33, 7.588], [6.932, 3.485, 19.907], [6.161, 8.542, 7.89], [0.676, 4.146, 8.393], [5.976, 6.193, 11.88], [8.3, 8.687, 6.221], [2.06, 7.514, 8.374], [2.782, 2.344, 6.157], [3.341, 0.891, 11.553], [6.246, 7.569, 5.447], [6.214, 5.723, 7.355], [10.048, 8.04, 10.269], [1.171, 9.876, 9.281], [9.915, 6.5, 10.788], [2.756, 3.814, 5.469], [6.211, 10.37, 6.074], [7.729, 2.23, 9.86], [10.495, 1.789, 7.708], [9.468, 9.701, 8.227], [2.093, 6.323, 6.064], [4.251, 1.66, 5.935], [3.875, 9.139, 9.014], [0.857, 5.804, 11.078], [5.867, 8.546, 10.624], [6.706, 8.83, 6.394], [8.045, 3.649, 6.089], [2.35, 10.212, 12.074], [7.709, 1.158, 12.449], [3.29, 5.213, 6.052], [9.75, 7.96, 14.243], [7.725, 6.423, 14.408], [4.789, 6.643, 9.255], [4.645, 1.693, 12.025], [5.607, 3.988, 9.244], [4.857, 8.161, 13.169], [9.089, 6.447, 12.148], [1.117, 7.121, 7.102], [8.526, 1.466, 11.084], [1.428, 1.684, 5.508], [7.371, 4.934, 5.261], [9.78, 4.975, 8.354], [1.549, 5.039, 12.324], [6.162, 5.963, 5.75], [6.855, 2.518, 6.113], [9.676, 9.382, 6.656], [8.59, 4.231, 7.529], [10.389, 1.69, 6.076], [5.216, 8.225, 9.171], [3.717, 4.89, 7.582], [0.492, 8.458, 6.411], [6.011, 7.824, 12.083], [9.178, 5.498, 9.751], [6.149, 2.433, 9.442], [8.507, 7.335, 13.35], [3.47, 9.778, 23.683], [5.472, 3.865, 15.871], [10.499, 3.491, 19.802], [3.444, 3.451, 19.357], [1.721, 3.378, 23.253], [1.721, 8.627, 23.25], [10.369, 4.913, 18.297], [6.973, 7.338, 23.619], [3.761, 9.872, 16.171], [3.47, 5.963, 22.152], [5.221, 8.626, 23.251], [1.608, 8.863, 18.007], [1.646, 0.86, 18.071], [10.199, 6.012, 16.325], [6.878, 8.661, 19.281], [10.474, 0.713, 22.152], [3.611, 4.626, 16.652], [6.901, 5.2, 16.57], [10.469, 4.528, 23.676], [5.22, 10.093, 21.863], [1.654, 2.329, 19.466], [5.353, 2.035, 19.455], [5.311, 7.394, 19.625], [10.46, 10.079, 18.395], [8.065, 6.839, 16.31], [5.77, 3.222, 17.79], [10.472, 7.339, 23.619], [3.472, 2.088, 23.625], [1.722, 4.842, 21.861], [7.129, 9.97, 17.462], [3.33, 10.186, 18.155], [8.723, 10.097, 21.859], [1.723, 2.116, 21.671], [8.724, 7.368, 21.665], [8.721, 3.376, 23.246], [10.472, 9.78, 23.677], [8.689, 2.225, 19.533], [6.968, 4.527, 23.672], [5.218, 2.114, 21.665], [6.972, 2.087, 23.616], [8.66, 7.634, 19.567], [1.719, 7.505, 19.522], [5.221, 7.365, 21.667], [8.734, 0.744, 18.039], [5.219, 3.377, 23.246], [8.72, 4.845, 21.858], [8.726, 2.117, 21.663], [10.47, 5.962, 22.151], [1.724, 7.364, 21.668], [6.971, 0.71, 22.15], [10.455, 0.952, 19.984], [3.471, 4.53, 23.678], [1.708, 1.227, 15.266], [6.97, 5.962, 22.151], [3.471, 0.712, 22.156], [10.449, 6.242, 19.926], [4.901, 5.329, 14.439], [3.075, 5.561, 12.308], [3.425, 6.25, 20.08], [3.486, 0.958, 19.912], [1.724, 10.091, 21.859], [8.722, 8.629, 23.247], [10.39, 8.756, 19.88], [3.471, 7.337, 23.623], [10.471, 2.088, 23.622], [5.218, 4.843, 21.856], [3.723, 8.613, 19.303], [6.972, 9.778, 23.676], [7.007, 6.174, 20.073], [7.014, 0.991, 20.043], [3.991, 2.366, 15.44], [8.533, 6.121, 18.229], [0.591, 6.802, 14.914], [9.708, 2.494, 11.528], [7.147, 10.692, 15.566], [2.752, 9.862, 13.586], [4.576, 3.263, 12.424], [4.375, 7.612, 15.134], [2.217, 7.385, 15.172], [4.763, 5.059, 12.66], [5.096, 0.909, 13.413], [2.016, 3.351, 15.616], [0.825, 5.451, 13.716], [7.03, 4.711, 18.525], [6.608, 8.183, 16.582], [3.46, 5.035, 18.432], [3.307, 0.584, 14.877], [1.798, 5.958, 18.221], [5.179, 5.85, 18.359], [1.232, 3.43, 17.629], [6.852, 1.187, 14.092], [5.34, 10.912, 18.094], [0.98, 0.633, 12.129], [7.447, 8.363, 12.675], [8.649, 3.69, 18.09]]}, "run_times": ["melt and quench of 2 cells with the learned potential PET-MAD, 64 runs (167 atoms): 2,158 to 6,281 s each on 4 vCPUs (AMD EPYC, Intel Xeon).", "r²SCAN relaxation, 128 runs (167 atoms): 103 to 1,185 s each on 16 vCPUs (AMD EPYC, Intel Xeon).", "HSE06 single point, 4 runs (167 atoms): 488 to 725 s each on 16 vCPUs (AMD EPYC, Intel Xeon)."]}